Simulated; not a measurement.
{"formula": "Rb2NaTlF6", "space_group": "C2/m", "property": "relaxed structure and formation energy", "method": {"name": "r²SCAN", "program": "our DFT code", "known_error": "On oxides and halides in our tests, it missed measured formation enthalpies by 0.07 eV per atom and volumes by 1% on average. Its competing phases and elements may have used any of our builds. Put on one zero, their energies agreed within 0.13 meV per atom in nine of ten, but about one magnetic run in fifty ended in another state."}, "notes": ["A learned potential took the relaxation's first steps, and DFT finished it. No distortion of lower symmetry was looked for, except any that an order of spins or orbitals brings, so the crystal may be unstable against one.", "The values with spin–orbit coupling rest on a further run, with no atom moved. All the others leave it out. In our tests on six compounds, our DFT code and VASP differed by 0.01 eV per atom on average in the coupling's effect on the formation energy.", "The hull is built from a list of measured and predicted phases of these elements, in the same method. Most of those were relaxed by a learned potential and then loosely by DFT, which in a few left the potential's cell as it was.", "Without spin–orbit coupling, which lowers free atoms of Tl, Pb, Bi and Po, the cohesive energy is too high.", "A label such as F1 counts that element's sites, in the structure's order.", "The formation energy is relative to bcc Rb, bcc Na, hcp Tl and F₂ molecules.", "The gap of a halide in r²SCAN is typically 25 to 35% too narrow, by our tests."], "caution": "Some of these results are doubtful; see the notes after them.", "structure": {"cell": {"a": 10.77, "b": 6.206, "c": 6.24, "beta": 125.4}, "sites": [["Rb", "4i", 0.2502, 0, 0.7496], ["Na", "2a", 0, 0, 0], ["Tl", "2d", 0, 0.5, 0.5], ["F", "4i", 0.2546, 0, 0.224], ["F", "8j", 0.0156, 0.2543, 0.2705]], "relaxed_in": "r²SCAN", "before_relaxation": {"source": "a calculated one from the Alexandria database", "space_group": "P2_1/c", "cell": {"a": 6.36, "b": 6.326, "c": 11.002, "beta": 125.29}, "sites": [["Rb", "4e", 0.2485, 0.0115, 0.7496], ["Na", "2a", 0, 0, 0], ["Tl", "2d", 0.5, 0, 0.5], ["F", "4e", 0.215, 0.2212, 0.4801], ["F", "4e", 0.2602, 0.7336, 0.4805], ["F", "4e", 0.2953, 0.0039, 0.2567]]}}, "values": {"formation_energy_eV_per_atom": -2.674, "energy_above_hull_meV_per_atom": 0, "cohesive_energy_eV_per_atom": 3.67, "band_gap_eV": 4.4, "gap_is_direct": true, "least_direct_gap_eV": 4.4, "density_g_per_cm3": 5.0, "volume_Å3_per_atom": 17.0, "magnetic_order": "none", "formation_energy_with_spin_orbit_eV_per_atom": -2.662, "band_gap_with_spin_orbit_eV": 4.38, "least_direct_gap_with_spin_orbit_eV": 4.38, "dimensions_of_bonding": 3, "is_polar": false, "nearest_neighbours_Å": {"Tl–F": 2.16, "Na–F": 2.24, "Rb–F": 2.93}, "neighbours": {"Rb": "12 F at 2.93 to 3.31 Å [RbF₁₂ cuboctahedron]", "Na": "6 F at 2.24 Å [NaF₆ octahedron]", "Tl": "6 F at 2.16 Å [TlF₆ octahedron]", "F1": "1 Tl at 2.16 Å, 1 Na at 2.24 Å and 4 Rb (1 at 2.93, 2 at 3.11 and 1 at 3.31 Å)", "F2": "1 Tl at 2.16 Å, 1 Na at 2.24 Å and 4 Rb (2 at 3.01 and 2 at 3.21 Å)"}, "shortest_distances_of_other_pairs_Å": {"Rb–Na": 3.8, "Rb–Tl": 3.8}, "lowest_mixture_of_other_formulas": [{"formula": "Rb2TlF5", "space_group": "Pnma", "share_of_atoms": 0.8, "formation_energy_eV_per_atom": -2.572, "structure_is_from": "Alexandria"}, {"formula": "NaF", "space_group": "Fm-3m", "share_of_atoms": 0.2, "formation_energy_eV_per_atom": -2.951, "structure_is_from": "the Materials Project"}], "energy_above_that_mixture_meV_per_atom": -27}, "notes_on_the_results": {"notes": ["The crystal's relaxation began in space group P2_1/c with 20 atoms in the primitive cell, and ended within 0.03 Å of the higher symmetry of space group C2/m.", "Through its 6 F, Na shares corners with 6 Tl. Through its 6 F, Tl shares corners with 6 Na. That count leaves out Rb.", "Another structure of this formula, one from the Materials Project in space group Fm-3m, is level with the crystal, and has nearly the same volume.", "No moments survive from a start with parallel spins.", "The band gap is direct, at Γ."]}, "run_times": {"relaxation_and_ground_state": ["The learned potential PET-MAD, first guess at the structure, which DFT may not use (20 atoms): 9 s on 4 vCPUs (Intel Xeon).", "Our DFT code, r²SCAN single point, 4 runs: from 9 s (10 atoms, 48 k-points) to 62 s (20 atoms, 36 k-points, spin-polarised) on 4 vCPUs (Intel Xeon), summing to 1.9 min.", "Our DFT code, r²SCAN relaxation, 3 runs (20 atoms): from 8 s (120 k-points, 2 steps) to 16 s (36 k-points, 7 steps) on 16 vCPUs (Intel Xeon), summing to 35 s.", "Our DFT code, r²SCAN relaxation (10 atoms, 60 k-points, 2 steps): 13 s on 4 vCPUs (Intel Xeon).", "Our DFT code, r²SCAN single point with band energies, 2 runs (10 atoms, 60 k-points): 15 s (bands at 42 k-points) and 26 s (bands at 116 k-points) on 4 vCPUs (Intel Xeon).", "Our DFT code, r²SCAN+SOC single point with band energies (10 atoms, 48 k-points, bands at 10 k-points): 8 s on 16 vCPUs (Intel Xeon).", "Together these used 23 vCPU-minutes."]}}